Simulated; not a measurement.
{"material": "amorphous Ge₂₂As₁₁Sb₅Te₆₂", "family": "selector and phase-change alloys", "design": {"base": "Te", "second": "Ge", "second_percent": 22, "third": "As", "third_percent": 11, "fourth": "Sb", "fourth_percent": 5}, "nominal_atomic_percent": {"As": 11.0, "Ge": 22.0, "Sb": 5.0, "Te": 62.0}, "method": "One cell of this glass, which learned potentials quenched from the melt and DFT then relaxed. One cell's values scatter about the glass's. The melts were cooled under a load, which was chosen to bring six trial glasses near their measured densities. So fast a quench leaves more disorder than a real glass has, and the composition may really crystallise or unmix. VASP then calculated the cells in r²SCAN+rVV10 at one k-point, without spin. A cell counts as relaxed if no force is over 0.15 eV/Å. A learned potential proposes how the ions follow a strain or a field, and directions in which it slides are pinned. That can leave one cell's modulus a fifth too high. The moduli are Voigt's averages, an upper bound. Neighbours are counted within 0.4 Å of the sum of their covalent radii but not across four-membered rings, and their means are over the atoms. The mean bond length averages each kind of bond's median. The formation energy is from the elements' crystals and molecules, whose runs had their own cutoff and k-meshes, with no correction. The electrons' responses are plain r²SCAN's. The spectrum is of independent electrons on a finer mesh, with the empty bands raised by HSE06's shift. Tauc's line is fitted where α is 100,000 to 400,000 per cm. The index is at 1550 nm, from that spectrum alone. The index leaves out the defects' absorption, below the Tauc gap or under 0.25 eV in r²SCAN. A nearly gapless cell's index can be a fifth from the others'.", "check_against_measurements": {"summary": "Against measurements on chalcogenide films and glasses, this method's mean error, and its root-mean-square error in a change, were: density 3% low and 4% (32 cases, and 1 with no value); Young's modulus 14% low and 20% (32 cases); index 7% high and 11% (18 cases); dielectric constant κ 4% high and 24% (8 cases, and 2 with no value); Tauc gap 22% low and 29% (27 cases). Over amorphous materials of all sorts, they were 1% high and 2% for 50 bond lengths, and 1% high and 13% for 53 coordination numbers. Between like materials the Tauc gap did no better than predicting no change. There were too few cases to judge dielectric constant κ. No formation energy or thermal conductivity was compared.", "properties": {"density": {"bar": "met", "least_change_taken_as_resolved": "10%"}, "Young's modulus": {"bar": "missed, with an error in a change of 20%, against a bar of 13% and 44% for predicting no change", "least_change_taken_as_resolved": "22%"}, "refractive index": {"bar": "missed, with an error in a change of 11%, against a bar of 3.5% and 22% for predicting no change", "least_change_taken_as_resolved": "13%"}, "mean bond length": {"bar": "missed, with an error in a change of 2.7% among films, against a bar of 2% and 22% for predicting no change", "least_change_taken_as_resolved": "4%"}, "mean coordination number": {"bar": "missed, with an error in a change of 13% (15% among films), against a bar of 10% and 69% for predicting no change", "least_change_taken_as_resolved": "17%"}}, "failed": {"Tauc gap, between like materials": "an error in a change of 29%, against a bar of 9% and 24% for predicting no change"}}, "atoms_in_the_cell": {"As": 11, "Ge": 22, "Sb": 5, "Te": 62}, "density_g_per_cm3": 5.5, "youngs_modulus_gpa": 20.861, "mean_coordination": 2.66, "mean_bond_length_angstrom": 2.719, "formation_energy_ev_per_atom": 0.059, "bulk_modulus_gpa": 17.249, "shear_modulus_gpa": 8.033, "failures": [], "structure_from_the_learned_potential": {"cubic_cell_side_angstrom": 14.751, "positions_angstrom": {"As": [[10.834, 13.344, 13.596], [12.425, 14.226, 4.783], [8.682, 0.913, 8.851], [4.292, 4.623, 8.476], [7.033, 2.382, 1.278], [14.396, 0.427, 6.065], [1.615, 4.128, 4.023], [11.299, 13.631, 6.927], [12.633, 7.548, 1.74], [13.907, 3.742, 3.817], [6.173, 9.381, 14.303]], "Ge": [[11.201, 8.799, 4.945], [8.41, 4.729, 9.188], [0.27, 7.848, 13.578], [3.938, 0.838, 12.934], [4.493, 13.049, 10.446], [5.641, 3.164, 7.072], [8.639, 4.093, 0.454], [3.207, 8.846, 11.367], [5.049, 11.71, 2.604], [13.891, 2.872, 6.126], [3.053, 11.82, 13.748], [1.058, 11.242, 9.624], [12.165, 5.176, 13.554], [3.421, 5.948, 1.366], [6.768, 13.59, 14.247], [6.136, 5.132, 10.045], [12.606, 2.166, 0.887], [13.374, 11.892, 1.588], [1.568, 1.0, 0.91], [5.023, 12.312, 6.413], [8.524, 10.848, 6.416], [7.831, 10.333, 2.949]], "Sb": [[1.832, 7.764, 7.562], [8.437, 7.763, 11.831], [1.321, 4.068, 13.375], [13.702, 7.171, 10.354], [2.572, 1.074, 7.305]], "Te": [[0.969, 10.221, 12.328], [2.468, 12.023, 3.415], [5.962, 7.659, 10.402], [7.781, 2.417, 3.782], [12.088, 11.02, 13.631], [10.597, 9.856, 2.638], [3.435, 0.597, 4.267], [5.112, 10.843, 11.981], [11.483, 10.464, 10.925], [2.981, 2.877, 11.17], [4.423, 10.14, 5.129], [13.591, 11.954, 4.309], [10.144, 1.209, 6.634], [10.54, 3.072, 13.72], [8.679, 12.588, 4.469], [4.798, 3.058, 4.548], [2.651, 12.972, 7.432], [9.541, 6.949, 5.605], [11.871, 14.218, 1.098], [11.257, 7.548, 13.692], [7.963, 11.275, 0.073], [14.729, 9.077, 1.231], [3.299, 9.858, 8.806], [6.369, 14.591, 11.821], [9.629, 2.779, 10.354], [8.73, 10.484, 10.964], [9.956, 13.671, 10.041], [12.003, 14.722, 11.61], [4.539, 13.82, 0.707], [14.574, 1.492, 13.638], [8.53, 0.319, 0.706], [4.45, 6.602, 6.821], [13.49, 14.262, 8.359], [4.032, 9.745, 1.003], [9.871, 5.369, 2.357], [2.941, 6.909, 13.705], [11.984, 3.845, 7.593], [11.004, 10.313, 7.104], [3.277, 3.37, 0.783], [10.634, 2.86, 3.276], [5.981, 3.624, 12.147], [0.866, 1.827, 9.641], [14.113, 9.604, 8.35], [6.895, 11.846, 8.215], [1.364, 4.163, 6.659], [13.026, 6.458, 7.657], [1.086, 12.939, 1.041], [9.908, 6.801, 9.607], [14.52, 1.318, 2.924], [1.656, 6.386, 10.019], [5.266, 0.924, 8.318], [13.89, 5.15, 0.796], [6.887, 5.607, 13.946], [7.6, 7.671, 1.457], [6.009, 13.995, 4.638], [1.757, 6.652, 3.296], [13.429, 4.43, 11.412], [8.022, 4.164, 6.667], [2.272, 13.779, 11.83], [13.402, 7.506, 4.438], [7.356, 8.666, 5.386], [5.498, 6.624, 2.903]]}}, "structure_relaxed_by_dft": {"cubic_cell_side_angstrom": 14.893, "positions_angstrom": {"As": [[10.834, 13.391, 13.788], [12.544, 14.494, 5.057], [8.643, 0.769, 8.974], [4.409, 4.659, 8.644], [7.351, 2.248, 1.309], [14.58, 0.305, 6.327], [1.654, 3.953, 4.127], [11.455, 13.693, 7.189], [12.976, 7.856, 1.815], [14.081, 3.609, 3.953], [6.167, 9.705, 14.415]], "Ge": [[11.184, 8.837, 4.943], [8.492, 4.569, 9.386], [0.266, 7.945, 13.794], [3.851, 0.825, 12.995], [4.445, 13.113, 10.338], [5.712, 3.176, 7.205], [8.724, 4.202, 0.551], [3.566, 8.707, 11.371], [4.806, 12.103, 2.585], [14.116, 2.777, 6.295], [3.032, 11.844, 13.557], [1.164, 11.268, 9.653], [12.35, 5.446, 13.756], [3.387, 5.871, 1.415], [6.682, 13.793, 14.139], [6.241, 5.17, 10.223], [12.695, 2.082, 0.862], [13.261, 12.309, 1.629], [1.482, 0.926, 0.961], [5.156, 12.409, 6.404], [8.545, 10.908, 6.481], [7.855, 10.359, 3.05]], "Sb": [[2.057, 7.869, 7.596], [8.797, 7.587, 12.014], [1.225, 4.039, 13.637], [13.955, 7.319, 10.249], [2.563, 0.986, 7.28]], "Te": [[1.137, 10.192, 12.296], [2.242, 12.614, 3.402], [6.282, 7.745, 10.351], [8.568, 1.566, 3.524], [12.447, 11.294, 13.909], [10.519, 9.847, 2.622], [3.586, 0.908, 4.373], [5.214, 10.996, 11.987], [11.773, 10.743, 11.167], [2.851, 2.993, 11.352], [4.683, 10.253, 5.045], [13.444, 12.178, 4.313], [10.152, 1.029, 6.791], [10.659, 3.423, 13.802], [8.701, 12.659, 4.527], [4.906, 3.351, 4.712], [2.696, 12.956, 7.079], [9.591, 6.936, 5.669], [11.545, 14.433, 1.239], [11.352, 7.779, 13.769], [7.898, 11.57, 0.2], [0.188, 9.319, 1.217], [3.486, 9.937, 8.918], [6.162, 14.772, 11.662], [9.612, 2.555, 10.575], [9.069, 10.329, 11.228], [9.979, 13.697, 10.18], [11.885, 14.888, 11.865], [4.57, 14.239, 0.658], [14.69, 1.37, 13.769], [8.476, 0.808, 14.35], [4.702, 6.653, 7.029], [13.589, 14.397, 8.618], [3.997, 10.027, 0.869], [9.616, 5.521, 2.625], [2.794, 6.803, 13.913], [12.245, 3.782, 7.842], [10.989, 10.27, 7.175], [3.296, 3.314, 0.908], [10.895, 3.082, 3.348], [5.995, 3.715, 12.38], [0.794, 2.084, 9.721], [14.38, 9.668, 8.271], [6.972, 11.972, 8.299], [1.507, 4.014, 6.798], [13.267, 6.362, 7.669], [0.931, 13.096, 0.943], [10.152, 6.53, 9.755], [14.48, 1.187, 2.955], [1.764, 6.458, 10.037], [5.239, 0.892, 8.38], [14.032, 5.422, 0.893], [6.823, 5.629, 14.247], [7.587, 7.764, 1.598], [6.121, 14.189, 4.669], [1.837, 6.495, 3.491], [13.686, 4.586, 11.654], [8.178, 3.964, 6.859], [2.271, 13.912, 11.722], [13.576, 7.907, 4.418], [7.297, 8.721, 5.437], [5.298, 6.967, 2.907]]}}, "run_times": ["melt and quench on a learned NEP in LAMMPS, and an anneal on PET-MAD-S 1.6, 6 runs (100 atoms): 812 to 1,112 s each on 4 vCPUs (AMD EPYC).", "r²SCAN+rVV10 relaxation in VASP, 6 runs (100 atoms): 1,222 to 2,436 s each on 16 vCPUs (AMD EPYC).", "r²SCAN response to a field in VASP, with no result: 93 s on 16 vCPUs (AMD EPYC).", "r²SCAN+rVV10 elastic constants in VASP, 6 runs (100 atoms): 1,032 to 1,799 s each on 16 vCPUs (AMD EPYC, Intel Xeon).", "HSE06 levels in VASP, 4 runs (100 atoms): 100 to 331 s each on 16 vCPUs (AMD EPYC).", "r²SCAN optical spectrum in VASP, 4 runs (100 atoms): 520 to 727 s each on 16 vCPUs (AMD EPYC, Intel Xeon).", "r²SCAN response to a field in VASP, 3 runs (100 atoms): 2,037 to 3,729 s each on 16 vCPUs (AMD EPYC, Intel Xeon).", "r²SCAN+rVV10 force constants in VASP, 3 runs (100 atoms): 577 to 1,121 s each on 16 vCPUs (AMD EPYC, Intel Xeon)."]}